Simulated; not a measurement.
{"formula": "SrCu2O4", "space_group": "I4_1/a", "property": "point defect", "of": {"defect": "interstitial Sr"}, "method": {"name": "r²SCAN supercell at one k-point, searched from several starting structures in PBEsol, corrected for its size, and set against HSE06's band edges", "program": "VASP 6.6.1, with our DFT code for the band edges and the permittivity, and pydefect 0.10.1 for the correction"}, "notes": ["Charges from +2 to 0 were calculated, in a supercell of 70 atoms whose images lie 9.5 Å apart. There, at one mean-value k-point, away from Γ, VASP relaxed eight defect structures with PBEsol, and then, with r²SCAN, the best at each charge that the defect held. A relaxation stops, often at its first step in the second functional, once it is predicted to gain under 4 meV more in the first or 8 meV in the second, and that gain is counted. One that runs out of steps may have up to 50 meV left. The size correction (after Kumagai and Oba) uses a static permittivity of 9.6 to 14.7 by axis.", "The remaining notes are on the crystal's structure and ground state.", "In our tests on oxides and fluorides of Cu or Ag that is beyond divalent, the gap in r²SCAN was typically 45 to 65% narrower than HSE06's, which may itself be too wide."], "caution": "Some of these results are doubtful; see the notes after them.", "values": {"host_band_gap_eV": 2.31, "stable_charges": [2, 1, 0], "further_charges_may_be_stable": true, "transition_levels": [{"charges": "+2/+1", "above_valence_band_eV": 0.68, "below_conduction_band_eV": 1.63}, {"charges": "+1/0", "above_valence_band_eV": 1.75, "below_conduction_band_eV": 0.57}], "formation_energy_with_fermi_level_at_valence_band_top_eV": {"+2": 2.57, "+1": 3.26, "0": 5.0}, "formation_energy_with_fermi_level_in_mid_gap_eV": 4.41, "growth_for_these_energies": {"chemical_potentials_from_elements_at_0_K_eV": {"Sr": -5.26}, "in_equilibrium_with": ["solid CuO from the Materials Project", "solid SrCuO₂ from the Materials Project"]}, "unpaired_electrons": {"+2": 0, "+1": 1, "0": 0}, "capture_of_a_carrier": {"charge_before": 2, "captures": "electron", "zero_phonon_line_eV": 1.63, "relaxation_energy_eV": 0.95, "mean_phonon_energy_meV": null, "huang_rhys_factor": null, "classical_barrier_to_nonradiative_capture_eV": null, "emission_peak_if_radiative_eV": 0.68, "emission_width_at_300_K_eV": 0.53}}, "structure": {"origin_choice": 2, "cell": {"a": 5.954, "c": 9.464}, "sites": [["Sr", "4a", 0, 0.25, 0.125], ["Cu", "8d", 0, 0, 0.5], ["O", "16f", 0.1426, 0.0103, 0.3283]], "relaxed_in": "r²SCAN", "starting_structure": "a calculated one, made by putting other elements into a structure from the Materials Project or the Crystallography Open Database and relaxing it with the learned potential PET-OMat"}, "ground_state": {"method": "r²SCAN", "program": "our DFT code", "energy_above_hull_meV_per_atom": 0, "magnetic_order": "none"}, "notes_on_the_results": {"notes": ["Aligned by the mean electrostatic potential, HSE06's valence-band top lies 1.01 eV below r²SCAN's, and its conduction-band bottom 0.33 eV above r²SCAN's, whose gap is 0.97 eV with the supercell's settings. Unless it is said below, a deep level stays put while those edges move, so its depth changes by that edge's shift.", "At a charge of +2, it has 5 O at 2.24 to 2.56 Å and 1 Sr at 2.68 Å, and one Sr atom has moved 1.3 Å away from it. At a charge of +1, with one unpaired electron and 48% of the atoms' spin on one Cu, it has 6 O at 2.24 to 2.57 Å and 2 Cu at 2.62 to 2.70 Å, and one Cu atom has moved 1.6 Å away from it. At a charge of 0, it has 6 O at 2.24 to 2.59 Å and 2 Cu at 2.62 to 2.70 Å, and one Cu atom has moved 1.7 Å away from it.", "By these energies the crystal can't form from O₂ at 1000 K and 1 bar (−1.10 eV for O), so the growth that needs the least of that gas is taken, whether or not it is the best. From its element at 0 K, whatever else that would form, it costs 5.26 eV less.", "At a charge of +2 the defect can capture an electron from the conduction-band bottom, which frees 1.63 eV. The atoms then rearrange, by 32.4 amu^½ Å in mass-weighted distance, and give 0.95 eV to phonons, so the emission peaks at 0.68 eV. Of that relaxation, 0.11 eV is the correction for the cell's size, mostly for the ions' polarisation beyond it. The motion and its forces are only those within the cell. An atom moves by 1.5 Å or more, so that distance is too long if a like site lies nearer. By the forces that set off that motion, the phonons' mean energy is 12 meV, and so the Huang–Rhys factor is 76. That makes the band 0.26 eV wide at half its height in the cold, and 0.53 eV at 300 K. The two states' parabolas cross 0.12 eV up, which is the classical barrier to capture without light. Any error in HSE06's gap passes into these energies. One pair of parabolas doesn't describe so long a move, so the phonons' energy, the Huang–Rhys factor and the barrier can't be trusted. In our tests in GaN, this method's emission peaks were 0.15 to 0.9 eV too low.", "No run was made at a negative charge, since the search stops where PBEsol shows no level of the defect's own for more electrons, so such a state isn't ruled out.", "The level (+2/+1) lies inside r²SCAN's own valence band, and would leave the gap if it moved with that edge to HSE06's. Only its likeliest places were calculated, so a lower one may have been missed. Only the nearest neighbours are listed, so longer bonds may be left out."], "on_the_method": {"known_error": "This sort of defect wasn't checked systematically, but donors' levels deeper than 0.1 eV were 0.4 eV from measured ones on average, and anion vacancies' 0.6 eV; formation energies were 0.5 eV off for Schottky and Frenkel pairs, nearly all in halides, and a like calculation of neutral oxygen vacancies was 0.8 eV off."}}, "run_times": {"this_property": ["Our DFT code, r²SCAN single point (14 atoms, 4×4×4 k-mesh): 5 s on 4 vCPUs (Intel Xeon 6975P-C).", "Our DFT code, HSE06 single point with band energies (14 atoms, 5×5×5 k-mesh, bands at 1 k-point): 53 s on 16 vCPUs (Intel Xeon).", "Our DFT code, r²SCAN single point with band energies (14 atoms, 5×5×5 k-mesh, bands at 4 k-points): 5 s on 4 vCPUs (AMD EPYC).", "Our DFT code, r²SCAN DFPT Γ-point phonons, permittivity and Born charges with their ground state (14 atoms, 128 k-points, further k-points of its own for the field's response): 48 s on 16 vCPUs (Intel Xeon).", "pydefect, finite-size charge corrections, 10 runs: 2 to 3 s each on 4 vCPUs (AMD EPYC), summing to 23 s.", "Its runs, timed or not, include those on the perfect crystal, and any on an element, but not those behind its hull of competing phases."]}}